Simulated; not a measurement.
{"formula": "CuInHfS4", "space_group": "Imma", "property": "point defect", "of": {"defect": "Cu on In's site"}, "method": {"name": "HSE06 supercell at one k-point, with the atoms held where r²SCAN left them after a search in PBEsol, and corrected for its size", "program": "VASP 6.6.1, with our DFT code for the band gap and the permittivities, and pydefect 0.10.1 for the correction"}, "notes": ["Charges from 0 to −4 were calculated, in a supercell of 56 atoms whose images lie 10.4 Å apart. There, at one mean-value k-point, away from Γ, VASP relaxed 16 defect structures with PBEsol, and then, with r²SCAN, the best at each charge that the defect held. A relaxation stops, often at its first step in the second functional, once it is predicted to gain under 4 meV more in the first or 8 meV in the second, and that gain is counted. One that runs out of steps may have up to 50 meV left. The size correction (after Kumagai and Oba) uses a static permittivity of 16 to 31 by axis, from our DFT code's perturbation theory with r²SCAN. That functional gives this crystal a direct gap of only 0.54 eV, so the permittivity is a rough one, from a coarse k-mesh that avoids the points of high symmetry.", "Each charge's spin was chosen at a k-point that splits degenerate levels, and in PBEsol unless another came close there, so a higher one may be the true one. Only the nearest neighbours are listed, so longer bonds may be left out.", "The remaining notes are on the crystal's structure and ground state.", "r²SCAN puts Cu's and Ag's filled d levels too high, so such a compound's gap is typically 0.6 to 1.1 eV too narrow, and can close."], "caution": "Some of these results are doubtful; see the notes after them.", "structure": {"cell": {"a": 7.321, "b": 7.398, "c": 10.643}, "sites": [["Cu", "4e", 0, 0.25, 0.6203], ["In", "4a", 0, 0, 0], ["Hf", "4c", 0.25, 0.25, 0.25], ["S", "8h", 0, 0.0093, 0.2546], ["S", "8i", 0.2469, 0.25, 0.0085]], "relaxed_in": "r²SCAN", "starting_structure": "a calculated one from the Alexandria database"}, "values": {"host_band_gap_eV": 1.3, "stable_charges": [0, -1, -2], "further_charges_may_be_stable": true, "transition_levels": [{"charges": "0/-1", "above_valence_band_eV": 0.23, "below_conduction_band_eV": 1.06}, {"charges": "-1/-2", "above_valence_band_eV": 0.97, "below_conduction_band_eV": 0.32}]}, "ground_state": {"method": "r²SCAN", "program": "our DFT code", "energy_above_hull_meV_per_atom": 26, "magnetic_order": "none"}, "notes_on_the_results": {"notes": ["VASP then ran HSE06 on three of the defect's structures and on the perfect cell, with the atoms held. Those are the states that were stable in r²SCAN or might become so, with any other spin that lay lowest in PBEsol but that neither of the two could hold, and the hybrid hasn't tested any other charge. The valence-band top is the perfect cell's highest level, moved by r²SCAN's step from its k-point to the true top, and the gap of 1.3 eV is HSE06's by our DFT code. These values leave out spin–orbit coupling, which hardly changes the ground state's gap.", "As the Fermi level rises through the gap, the defect's charge goes from 0 to −1, then −2. (0/−1) lies 0.23 eV above the valence-band top and 1.06 eV below the conduction-band bottom. (−1/−2) lies 0.97 eV above the valence-band top and 0.32 eV below the conduction-band bottom. No positive state was found to be stable in the gap.", "Counting from the valence-band top, the study from r²SCAN's energies, in the same gap, has (0/−1) at 0.61 eV; (−1/−2) at 1.05 eV.", "At a charge of −2, it has 5 S at 2.26 to 2.75 Å, where In had 6 S at 2.59 to 2.71 Å (of which 1 S is now 3.48 Å away), and lies 0.7 Å off the site. At a charge of −1, with one unpaired electron and 51% of the atoms' spin on one Cu, it has 5 S at 2.44 Å, where In had 6 S at 2.59 to 2.71 Å (of which 1 S is now 3.24 Å away), and lies 0.4 Å off the site. At a charge of 0, it has 6 S at 2.36 to 2.85 Å, where In had 6 S at 2.59 to 2.71 Å.", "Where Cu has a partly filled d or f shell, its levels are less sure, since its structures and spins come from semilocal functionals, and a hybrid too can misplace such a shell. No run was made at a positive charge, since the search stops where PBEsol shows no level of the defect's own for more holes, so such a state isn't ruled out."], "on_the_method": {"known_error": "This sort of defect wasn't checked systematically, but donors' levels deeper than 0.1 eV were 0.3 eV from measured ones on average, and anion vacancies' 0.5 eV."}}, "run_times": {"this_property": ["Our DFT code, r²SCAN single point (14 atoms, 45 k-points): 16 s on 4 vCPUs (Intel Xeon).", "Our DFT code, HSE06 single point (14 atoms, 4×4×4 k-mesh): 1.7 min on 16 vCPUs (Intel Xeon).", "Our DFT code, r²SCAN single point with band energies (14 atoms, 4×4×4 k-mesh, bands at 4 k-points): 14 s on 4 vCPUs (Intel Xeon).", "Our DFT code, r²SCAN DFPT permittivity and Born charges with their ground state (14 atoms, 3×3×3 k-mesh): 4.8 min on 16 vCPUs (Intel Xeon).", "Our DFT code, r²SCAN DFPT Γ-point phonons with their ground state (14 atoms, 3×3×3 k-mesh): 13 min on 16 vCPUs (Intel Xeon).", "pydefect, finite-size charge corrections, 17 runs: 1 to 3 s each on 4 vCPUs, summing to 34 s.", "Its runs, timed or not, include those on the perfect crystal, and the semilocal search for the defect's structures."]}}